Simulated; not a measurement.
{"formula": "CsKAu2", "space_group": "Amm2", "property": "effective masses", "method": {"name": "r²SCAN without spin–orbit coupling or phonons, as the bare bands' conductivity masses, averaged over each edge's carriers at 300 K", "program": "The DFT code and BoltzTraP2 26.3.1", "known_error": "In our tests on two lead chalcogenides, of whose gaps spin–orbit coupling takes much, masses without it were about four times the measured ones or more."}, "notes": ["A carrier's mass is the harmonic mean over directions.", "The distance to the next band is the least at one k-point, among the states within 0.1 eV of the edge.", "Coordinates of k are in the reciprocal axes of the conventional cell.", "The remaining notes are on the crystal's structure and ground state.", "The ground state's two gaps alone don't show whether spin–orbit coupling has inverted the bands.", "In an intermetallic compound, boride, carbide or silicide of a transition metal, the gap in r²SCAN can be too wide as well as too narrow.", "With spin–orbit coupling a gap in r²SCAN is usually too narrow, unless the bands are inverted, so it needn't be nearer the real one than the gap without."], "caution": "Some of these results are doubtful; see the notes after them.", "values": {"electron_mass_mₑ": 0.28, "electron_masses_by_direction_mₑ": {"along c": 0.23, "along a": 0.25, "along b": 0.44}, "electron_density_of_states_mass_mₑ": 0.76, "effective_density_of_conduction_states_at_300_K_per_cm3": 1.7e+19, "conduction_bottom_at": "near k = (0, 0.46, 0)", "distance_to_the_next_conduction_band_eV": 1.48, "hole_mass_mₑ": 0.41, "hole_masses_by_direction_mₑ": {"along c": 0.28, "along b": 0.52, "along a": 0.56}, "hole_density_of_states_mass_mₑ": 0.62, "effective_density_of_valence_states_at_300_K_per_cm3": 1.2e+19, "valence_top_at": "near k = (0, 0.46, 0)", "distance_to_the_next_valence_band_eV": 2.42}, "structure": {"cell": {"a": 4.891, "b": 4.787, "c": 12.53}, "sites": [["Cs", "2a", 0, 0, 0], ["K", "2b", 0.5, 0, 0.2788], ["Au", "2a", 0, 0, 0.7127], ["Au", "2b", 0.5, 0, 0.5876]], "relaxed_in": "r²SCAN", "starting_structure": "a calculated one from the Alexandria database"}, "ground_state": {"method": "r²SCAN", "program": "dft", "energy_above_hull_meV_per_atom": 24, "magnetic_order": "none"}, "notes_on_the_results": {"notes": ["Spin–orbit coupling, which is left out, takes much of HSE06's gap, so the real masses may be far from these, and even several times lighter.", "HSE06 puts the conduction bottom near k = (0.34, 0, 1), so the electrons' masses may differ from these.", "Spin–orbit coupling may invert these bands, which would make these masses false."]}, "run_times": {"this_property": ["r²SCAN single point with band energies, 7 runs (4 atoms, 160 k-points): from 13 s (bands at 1 k-point) to 46 s (bands at 320 k-points) on 4 vCPUs (Intel Xeon), summing to 3.3 min.", "BoltzTraP2, band interpolation and Boltzmann transport (4 atoms, 2 bands, 634 irreducible k-points): 36 s on 4 vCPUs (AMD EPYC).", "Together these used 16 vCPU-minutes."]}}